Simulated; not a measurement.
{"formula": "MgTiCo2", "space_group": "P4/mmm", "property": "orbital make-up of the electronic states", "method": {"name": "r²SCAN, with Löwdin's projections of the states", "program": "our DFT code", "known_error": "In our tests on 61 crystals, our DFT code and VASP agreed within 0.05 eV on a centre and 1 point on a share nine times in ten, but another choice of orbitals often changes a share by 10 to 60% of itself, and typically moves a centre by 0.1 eV, or by 0.3 for an early metal's d and 0.7 for a metal's p."}, "notes": ["Our DFT code projects the states on free atoms' orbitals, made orthogonal by Löwdin's method, and our own script averages over energy, so counts and shares are approximate.", "A shell's centre is the mean energy of the middle 80% of its filled states, over all its element's atoms, and its marks are the means around their 10% and 90% points. Its count includes its share of the bonds, so a formally empty shell has one too.", "Energies are from the Fermi level, and states are counted down to −12 eV, or −17 for Ti 3d. A shell may have gaps between its marks, so its centre is a mean and needn't be a level. Weight in a distant band can pull a mark far out, and the centre too.", "Densities of states are of both spins, and are converged to about 5%, except beside narrow peaks and in dips. Those at the Fermi level are averaged over about 0.1 eV, so beside a steep edge they take in its tail.", "The remaining notes are on the crystal's structure and ground state.", "r²SCAN puts the magnetic metals Cr, Fe and Co too low in energy beside many of their compounds, so one that has been made can seem unstable, most of all where that element is among its competing phases.", "r²SCAN can give a metal moments that are too large, or that the real one lacks, and can choose the wrong order."], "caution": "Some of these results are doubtful; see the notes after them.", "values": {"filled_shells": {"Ti 3d": {"electrons_per_atom": 3.0, "centre_eV": -2.15, "lower_mark_eV": -3.7, "upper_mark_eV": -0.8}, "Co 3d": {"electrons_per_atom": 8.0, "centre_eV": -1.92, "lower_mark_eV": -3.3, "upper_mark_eV": -0.9}}, "states_at_the_fermi_level_per_eV_per_atom": 0.26, "mean_states_per_eV_per_atom_in_ranges_from_the_fermi_level": {"−1.5 to 0 eV": 1.21, "−0.3 to 0 eV": 0.27, "0 to 0.3 eV": 0.26, "0 to 1.5 eV": 0.68}, "shares_at_the_fermi_level_percent": {"Co 3d": 34, "Ti 3d": 20, "the rest": 46}, "states_at_the_fermi_level_per_eV_per_atom_of_its_element": {"Ti 3d": 0.21, "Co 3d": 0.18}}, "structure": {"cell": {"a": 3.002, "c": 6.014}, "sites": [["Mg", "1a", 0, 0, 0], ["Ti", "1b", 0, 0, 0.5], ["Co", "2h", 0.5, 0.5, 0.2739]], "relaxed_in": "r²SCAN", "starting_structure": "a calculated one from the Alexandria database"}, "ground_state": {"method": "r²SCAN", "program": "our DFT code", "energy_above_hull_meV_per_atom": 35, "magnetic_order": "antiferromagnetic"}, "notes_on_the_results": {"notes": ["Within 1.5 eV of the Fermi level the density of states, per eV and atom and averaged over about 0.1 eV, is highest (2.87) at −0.90 eV. It stays above half of that from −2.63 to −0.73 eV, which reaches beyond those 1.5 eV. Within 1.5 eV of the Fermi level it is lowest (0.26) at +0.10 eV.", "The rest of the states lies in shells that aren't named, such as most elements' outer s, or in no orbital, as between the atoms. At the Fermi level it is so large that the named shells are a poor description. Most metals' empty p shells aren't projected on, so their neighbours' counts and shares take in part of that weight.", "The remaining notes are on the crystal's structure and ground state.", "Learned potentials relaxed some other structures of this formula and put them higher, and DFT didn't calculate them, so one may still be lower."]}, "run_times": {"this_property": ["Our DFT code, r²SCAN single point with density of states (4 atoms, 864 k-points, 5,324-point k-mesh for the density of states, spin-polarised): 93 s on 4 vCPUs (AMD EPYC)."]}}